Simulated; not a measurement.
{"formula": "LiEuGdS3", "space_group": "C2/m", "property": "band gap", "method": {"name": "HSE06, without phonons or spin–orbit coupling", "program": "our DFT code", "known_error": "In our tests on three rock-salt chalcogenides of divalent europium, HSE06's gap was 1 to 1.5 eV narrower than the measured one, and we have no test on its other compounds."}, "notes": ["Whether the gap is direct is judged in the zone of the magnetic cell, which is twice as large as the crystal's primitive cell and folds its bands.", "With divalent europium this gap depends on the code: VASP's is usually about 0.3 eV narrower than our DFT code's.", "HSE06 with spin–orbit coupling isn't set up here for magnets.", "The remaining notes are on the crystal's structure and ground state.", "r²SCAN can make the volume of a compound of divalent Eu 5% too small.", "r²SCAN can choose the wrong magnetic order in a metal."], "caution": "The crystal's structure or ground state is in some doubt; see the notes after the results.", "values": {"band_gap_eV": 0.79, "gap_type": "direct", "least_direct_gap_eV": 0.79, "band_gap_with_spin_orbit_eV": null}, "structure": {"cell": {"a": 16.961, "b": 3.942, "c": 8.215, "beta": 104.27}, "sites": [["Li", "4i", -0.0014, 0, 0.6982], ["Eu", "4i", 0.3663, 0, 0.9338], ["Gd", "4i", 0.3337, 0, 0.4076], ["S", "2a", 0, 0, 0], ["S", "2d", 0, 0.5, 0.5], ["S", "4i", 0.166, 0, 0.3529], ["S", "4i", 0.176, 0, 0.8265]], "relaxed_in": "r²SCAN", "starting_structure": "a calculated one from the Open Quantum Materials Database"}, "ground_state": {"method": "r²SCAN", "program": "our DFT code", "energy_above_hull_meV_per_atom": 0, "band_gap_eV": 0.0, "magnetic_order": "antiferromagnetic", "kind_of_order_is_decided_in_this_method": false}, "notes_on_the_results": {"notes": ["The structure was relaxed as a metal's, since r²SCAN leaves it no gap.", "The remaining notes are on the crystal's structure and ground state.", "The magnetic order is undecided, since the lowest states are too close to rank with confidence.", "r²SCAN puts europium's filled 4f states too high, which often closes a gap. In that functional the crystal's electrons nearly fill whole bands, so the real one may well be a semiconductor."]}, "run_times": {"this_property": ["Our DFT code, HSE06 single point with band energies, 2 runs (24 atoms, 30 k-points, spin-polarised): 78 s (bands at 5 k-points) and 96 s (bands at 10 k-points) on 32 vCPUs (Intel Xeon).", "Our DFT code, PBEsol+U single point (24 atoms, 6 k-points, spin-polarised): 17 s on 4 vCPUs (Intel Xeon).", "Our DFT code, HSE06 single point (24 atoms, 30 k-points, spin-polarised): 65 s on 32 vCPUs (Intel Xeon).", "Together these used 2.1 vCPU-hours."]}}